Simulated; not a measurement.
{"material": "amorphous Si oxynitride with 37% N", "nominal_atomic_percent": {"N": 23.23, "O": 39.56, "Si": 37.21}, "how_its_cells_were_made": "The learned potential PET-MAD-S 1.6 cooled 6 melts of about 100 atoms (starting temperature 3900 to 4300 K) at 85 to 94 K/ps, with its pressure corrected to DFT's, to 45% of their starting temperature, and then to 300 K in a few ps. VASP, in r²SCAN+rVV10 without spin, then relaxed each glass's atoms and volume at 0 K. Springs kept the hot anions from pairing. So fast a quench leaves more disorder than a real glass has, and the composition may really crystallise or unmix.", "cell": "Number 4 of 6. One cell's values scatter about the glass's.", "atoms_in_the_cell": {"N": 24, "O": 40, "Si": 38}, "structure": {"method": "A learned potential's quench, last relaxed in r²SCAN+rVV10 by our DFT code.", "cubic_cell_side_angstrom": 10.825, "positions_angstrom": {"N": [[2.39, 9.63, 2.72], [6.63, 1.65, 10.4], [4.8, 2.1, 5.27], [9.41, 5.75, 1.6], [3.57, 8.3, 5.04], [10.69, 4.31, 9.69], [5.69, 7.84, 7.06], [1.81, 10.11, 8.76], [1.16, 1.45, 2.57], [1.06, 1.85, 9.58], [9.31, 1.49, 3.55], [2.18, 1.29, 7.22], [6.11, 1.66, 2.35], [10.36, 2.92, 1.23], [2.78, 0.26, 4.68], [5.11, 5.57, 9.17], [6.88, 6.13, 0.13], [3.89, 1.33, 9.31], [8.75, 8.09, 1.51], [1.43, 6.84, 8.86], [2.7, 7.07, 2.42], [2.63, 4.2, 9.11], [3.32, 6.22, 7.0], [5.03, 10.54, 3.42]], "O": [[8.58, 9.7, 3.6], [5.72, 4.58, 6.55], [0.19, 10.4, 4.3], [4.53, 6.05, 4.04], [10.21, 3.04, 5.59], [7.79, 9.7, 7.51], [4.18, 5.75, 0.92], [5.62, 10.23, 8.93], [1.58, 5.63, 0.44], [9.07, 6.33, 9.56], [7.07, 8.23, 9.43], [7.4, 6.12, 7.92], [6.82, 6.39, 2.67], [2.29, 4.28, 2.47], [7.56, 2.8, 5.43], [9.0, 4.01, 3.48], [9.77, 10.81, 1.51], [9.34, 1.81, 9.94], [2.67, 8.5, 10.81], [6.06, 4.13, 3.95], [1.0, 4.89, 6.95], [8.86, 0.34, 5.77], [10.2, 0.25, 7.91], [7.96, 3.83, 9.33], [9.31, 4.63, 7.39], [0.75, 7.48, 6.25], [4.85, 10.76, 0.61], [3.45, 8.49, 8.14], [2.69, 2.72, 0.54], [7.83, 3.53, 1.26], [4.22, 10.77, 6.89], [6.92, 6.34, 5.21], [3.62, 2.17, 2.9], [0.53, 8.08, 1.18], [5.42, 3.74, 0.53], [10.15, 5.61, 5.13], [1.89, 6.08, 4.6], [7.8, 1.45, 7.94], [10.67, 7.5, 3.52], [7.13, 10.08, 1.43]], "Si": [[10.62, 2.72, 10.34], [2.66, 2.52, 9.76], [2.2, 8.47, 9.24], [6.49, 2.67, 1.02], [6.11, 5.75, 3.93], [6.01, 3.38, 5.42], [3.21, 0.19, 8.17], [10.41, 4.49, 6.26], [7.46, 6.69, 9.45], [1.31, 5.27, 9.72], [4.89, 1.5, 3.6], [0.89, 0.69, 8.29], [3.42, 1.11, 5.98], [10.19, 7.27, 1.96], [8.6, 9.7, 1.96], [6.37, 6.19, 6.73], [8.67, 0.22, 7.35], [5.81, 0.01, 1.92], [9.22, 4.08, 1.88], [1.54, 0.09, 3.53], [2.73, 5.57, 1.57], [6.47, 9.03, 8.17], [9.45, 10.82, 4.35], [1.58, 6.4, 7.18], [5.4, 5.28, 10.8], [2.09, 8.4, 1.54], [10.31, 1.45, 2.15], [2.34, 2.67, 2.11], [0.41, 6.74, 4.8], [8.94, 2.81, 4.55], [3.78, 5.24, 8.36], [5.3, 0.6, 10.01], [3.18, 6.91, 4.04], [7.88, 2.2, 9.38], [7.86, 6.6, 1.44], [3.62, 9.73, 4.0], [4.02, 7.84, 6.74], [9.23, 4.82, 8.98]]}}, "density": {"method": "The volume that VASP's r²SCAN+rVV10 gave after the learned potential's quench.", "known_error": "It was 4% from the measured density (root mean square) in 45 oxide glasses and dense films.", "g_per_cm3": 2.67}, "thermal_conductivity": {"method": "Calculated by the harmonic theory of Allen and Feldman, in r²SCAN+rVV10 without spin, by our plane-wave PAW DFT code. That relaxed the cell's atoms again at its volume, to 0.003 eV/Å, and found its force constants by perturbation theory, at 500 eV and Γ. They were interpolated to 4×4×4 wavevectors, with the long-ranged forces of the Born charges. A mode's diffusivity sums its couplings to the others by the heat flux, and we gave that sum's delta function a Gaussian's standard deviation of 1.7 meV, which is four spacings of the lower half of the modes. The modes have Bose–Einstein statistics, and the structure is frozen at every temperature. Anharmonicity, the long free paths of sound waves, any electrons' heat and a film's interfaces are left out.", "known_error": "It usually reads low, and it failed its check on films. For about 55 bulk oxide glasses at room temperature, it gave a median 0.8 of the measured value, and 0.65 to 1.1 for eight in ten. About a quarter of those were measured as diffusivities, which we multiplied by our own heat capacities. For 19 oxide and nitride films the median was 0.8 too, but that range was 0.5 to 1.6, and it predicted the changes between one laboratory's films no better than assuming none. In–Zn and In–Ga–Zn oxides read 0.45 to 0.75, and no oxide of Hf or Zr could be checked. Other temperatures are nearly unchecked, and the cold values can be much lower still, as Si₃N₄'s was at 100 K.", "at_300_k_w_per_m_k": 1.12, "along_x_y_and_z_at_300_k_w_per_m_k": [1.14, 1.04, 1.19], "by_temperature_w_per_m_k": {"100 K": 0.458, "150 K": 0.7, "200 K": 0.882, "250 K": 1.02, "300 K": 1.12, "400 K": 1.27, "500 K": 1.35, "600 K": 1.41}}, "dielectric_response": {"method": "Perturbation theory in r²SCAN+rVV10 by our DFT code, on a shifted 2×2×2 mesh, with the ions' part from the harmonic modes at Γ. One soft mode can dominate that part in a cell.", "known_error": "These weren't themselves checked against measurements. In 356 oxide cells both constants were a median 2% above those of a method in VASP, whose static constant erred by about 25% against measured oxides. That one was 1.6 to 1.8 times too high for five of nine films with much La or Zr, and only 0.4 to 0.6 of the four highest measured constants, those of Nb₂O₅, SrTa₂O₆, LaLuO₃ and a bismuth borate.", "electronic_dielectric_constant": 2.91, "static_dielectric_constant": 5.79, "mean_born_charges_e": {"N": -2.17, "O": -1.8, "Si": 3.26}}, "run_times": ["r²SCAN+rVV10 relaxation, perturbation theory with a field and Allen–Feldman sums in our DFT code (102 atoms): 379 s on 16 vCPUs (AMD EPYC)."]}